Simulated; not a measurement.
{"formula": "PbPu(AsO4)2", "space_group": "C2/m", "property": "Bader charges", "method": {"name": "r²SCAN, with Bader's analysis of the density", "program": "our DFT code", "known_error": "In our tests on over 100 crystals, our DFT code's and VASP's mean charges of an element differed by 0.01 e in the median, and by about 0.3 e at most, in perchlorates, where our DFT code's match a calculation with all the electrons."}, "notes": ["A Bader charge is not an oxidation state: in a salt it's usually smaller, and in an alloy it also counts how the atoms share the space.", "Our own script averages the atoms' charges, and gives any maximum of the density on a bond between two like atoms of a non-metal or metalloid to those atoms.", "The values leave out spin–orbit coupling.", "The remaining notes are on the crystal's structure and ground state.", "A partly filled 5f shell has several states in r²SCAN, and a calculation can end in one that is up to 0.1 eV per atom above the lowest, with another gap and another ranking of the magnetic orders.", "r²SCAN puts the filled 5f levels of plutonium too high and the empty ones too low, so the real gap may be much wider than r²SCAN's, as it was by 1.5 to 2 eV in our tests of three dioxides.", "With spin–orbit coupling a gap in r²SCAN is usually too narrow, so it needn't be nearer the real one than the gap without.", "r²SCAN can choose the wrong magnetic order, or give one to a crystal that really has none."], "caution": "The crystal's structure or ground state is in some doubt; see the notes after the results.", "structure": {"cell": {"a": 8.516, "b": 5.814, "c": 7.789, "beta": 91.39}, "sites": [["Pb", "2a", 0, 0, 0], ["Pu", "2c", 0, 0, 0.5], ["As", "4i", 0.37, 0, 0.7397], ["O", "4i", 0.2495, 0, 0.5625], ["O", "4i", 0.2876, 0, 0.9295], ["O", "8j", 0.0186, 0.2581, 0.2827]], "relaxed_in": "r²SCAN", "starting_structure": "a calculated one from the Alexandria database"}, "values": {"mean_charges_e": {"Pb": 1.55, "Pu": 2.58, "As": 2.82, "O": -1.22}, "mean_basin_volumes_Å3": {"Pb": 22.8, "Pu": 16.4, "As": 8.1, "O": 16.8}}, "ground_state": {"method": "r²SCAN", "program": "our DFT code", "energy_above_hull_meV_per_atom": 46, "magnetic_order": "ferromagnetic", "kind_of_order_is_decided_in_this_method": false}, "notes_on_the_results": {"notes": ["The remaining notes are on the crystal's structure and ground state.", "The ground state's moments on plutonium are the spins alone, without the orbital moments that spin–orbit coupling brings. The real moments on plutonium, and their order, may be quite different, or they may vanish.", "The magnetic order is undecided, since the lowest states are too close to rank with confidence.", "The gap depends on the order: in r²SCAN and on the same k-points, another state, with opposed spins and no net moment, has a gap that is 0.18 eV wider."]}, "run_times": {"this_property": ["Our DFT code, r²SCAN single point with Bader charges (12 atoms, 256 k-points, spin-polarised): 39 s on 16 vCPUs (Intel Xeon)."]}}